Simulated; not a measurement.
{"formula": "CrWN2", "space_group": "Amm2", "property": "electric field gradients and quadrupole couplings", "method": {"name": "r²SCAN", "program": "dft", "known_error": "In our tests on 74 crystals, none a known magnet or with a U, 83 quadrupole couplings lay typically 10% from the measured ones, but small ones can be far off, and in four salts with nearly degenerate d orbitals Fe's Mössbauer splittings were mostly 1.6 to 3 times too large."}, "notes": ["The gradients are for atoms at rest. Vzz is the tensor's principal value of largest size. A coupling is the size of eQVzz/h, for the isotope's tabulated quadrupole moment Q (Stone, IAEA, INDC(NDS)-0833, 2021).", "Spin–orbit coupling is left out, which can move the gradients at and beside W. In our tests it moved some heavy elements' by next to nothing, and Bi's in Bi₂Se₃ by over half.", "We haven't compared a gradient at W with measurement, so the known error doesn't cover it.", "The gradients are those of the magnetic state, whose order, uneven filling of the orbitals or slight distortion can give a site a gradient or an asymmetry that the structure's symmetry forbids. Where it makes a site's atoms differ, the largest is given. An NQR line leaves out the hyperfine field of that order, which would split it.", "The remaining notes are on the crystal's structure and ground state.", "r²SCAN can give a metal moments that are too large, or that the real one lacks, and can choose the wrong order."], "caution": "Some of these results are doubtful; see the notes after them.", "values": {"sites": {"Cr": {"Vzz_1e21_V_per_m2": 5.8, "asymmetry": 0.08, "isotope": "53Cr", "quadrupole_coupling_size_MHz": 21.1, "highest_NQR_line_MHz": 10.5}, "W": {"Vzz_1e21_V_per_m2": 3.84, "asymmetry": 0.42}, "N": {"Vzz_1e21_V_per_m2": -0.56, "asymmetry": 0.31, "Vzz_axis": "at 43° to its shortest bond (to Cr)", "isotope": "14N", "quadrupole_coupling_size_MHz": 0.279, "highest_NQR_line_MHz": 0.23}}}, "structure": {"cell": {"a": 5.594, "b": 2.855, "c": 5.096}, "sites": [["Cr", "2a", 0, 0, 0], ["W", "2b", 0.5, 0, 0.1444], ["N", "4c", 0.2707, 0, 0.4738]], "relaxed_in": "r²SCAN", "starting_structure": "a calculated one from the Materials Project"}, "ground_state": {"method": "r²SCAN", "program": "dft", "energy_above_hull_meV_per_atom": 46, "magnetic_order": "antiferromagnetic"}, "notes_on_the_results": {"notes": ["By Löwdin's projections, N's p orbital along the axis of Vzz holds 1.44 electrons, and the two across it 1.41 each on average. These counts move charge from anions to cations, so they compare only between sites with like neighbours, and to about 0.03 electron. In our tests an imbalance of under 0.2 electron followed the gradient poorly.", "At Cr and W, a coarser mesh of k-points may change the gradient by up to a quarter, or by 0.04 × 10²¹ V/m² where it is small.", "The remaining notes are on the crystal's structure and ground state.", "The crystal's relaxation began in space group R3m with 4 atoms in the primitive cell, and didn't keep that symmetry.", "The ground state's bands, in r²SCAN, touch or overlap only slightly, and that functional can close a real gap."]}, "run_times": {"this_property": ["r²SCAN single point with electric field gradients, 2 runs (8 atoms, spin-polarised): 16 s (2,304 k-points) and 39 s (4,840 k-points) on 16 vCPUs (AMD EPYC).", "r²SCAN single point (8 atoms, 1,092 k-points, spin-polarised): 15 s on 16 vCPUs (AMD EPYC).", "Together these used 19 vCPU-minutes."]}}